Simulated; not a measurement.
{"formula": "Li2SrSnSe4", "space_group": "I-42m", "property": "refractive index and optical absorption", "method": {"name": "r²SCAN+rVV10 by independent particles, moved to HSE06's gap, without excitons, local fields, phonons or spin–orbit coupling", "program": "dft", "known_error": "In our tests on 54 crystals with direct gaps over 1.2 eV, it missed the refractive index measured below the gap by 3% on average, while Abbe numbers were about a quarter too high, and absorption near the edge was often only half the measured."}, "notes": ["The onsets share the error of HSE06's gap. In our tests on 150 semiconductors to which it gave 1 to 4 eV, HSE06 missed the measured gap by 0.3 eV on average, and was up to about 1 eV too narrow in ionic ones.", "Coordinates of k are in the reciprocal axes of the conventional cell.", "The remaining notes are on the crystal's structure and ground state.", "The gap in r²SCAN+rVV10 is typically 20 to 30% too narrow, by our tests."], "values": {"refractive_index_at_long_wavelengths": 2.37, "electronic_permittivity": 5.6, "refractive_index_at_589_nm": 2.52, "refractive_index_at_589_nm_by_polarisation": {"across c": 2.55, "along c": 2.46}, "birefringence_at_long_wavelengths": 0.066, "birefringence_at_589_nm": 0.089, "abbe_number": null, "onset_of_direct_absorption_at_1_per_μm_eV": 3.32, "onset_above_band_gap_eV": 0.71, "onset_of_direct_absorption_at_10_per_μm_eV": 3.53, "direct_absorption_at_589_nm_per_μm": 0, "efficiency_of_an_ideal_solar_cell_0.5_μm_thick_by_direct_absorption_percent": 2.4}, "structure": {"cell": {"a": 7.02, "c": 8.184}, "sites": [["Li", "4d", 0, 0.5, 0.25], ["Sr", "2a", 0, 0, 0], ["Sn", "2b", 0, 0, 0.5], ["Se", "8i", 0.2089, 0.2089, 0.3242]], "relaxed_in": "r²SCAN+rVV10", "starting_structure": "a calculated one, made by putting other elements into a structure from the Materials Project or the Crystallography Open Database and relaxing it with the learned potential PET-OMat"}, "ground_state": {"method": "r²SCAN+rVV10", "program": "dft", "energy_above_hull_meV_per_atom": 0, "magnetic_order": "none"}, "notes_on_the_results": {"notes": ["Every transition is moved up by 0.55 eV, which makes the least direct gap 2.61 eV, as in HSE06. That is also its band gap.", "The transition across r²SCAN+rVV10's least direct gap, at the zone-boundary point k = (0, 0, 1), is forbidden or nearly so: its Kane energy 2|p|²/m is under 0.01 eV. The first transition at that point whose mean Kane energy is 1 eV or more lies 1.85 eV higher.", "Direct absorption that is under 1 per μm, but can still matter in a thick piece, begins at the least direct gap of 2.61 eV.", "Some polarisation reaches 1 per μm at 3.28 eV, and at 3.45 eV all of them do, a spread of 0.17 eV. By axis, it is first reached at 3.28 eV across c and 3.45 eV along c.", "Up to 10 eV, the mean ε₂, smoothed by 0.1 eV, has peaks of 8.1 at 3.7 eV and 10 at 5.9 eV.", "The mean index rises by 0.1431 from 656 to 486 nm, for an Abbe number of 10.7, which doesn't count, since the crystal absorbs at or near those wavelengths.", "Sunlight (AM1.5G) offers 5.0 mA/cm² above the band gap of 2.61 eV, of which a film 500 nm thick on a mirror, with no reflection at its front, absorbs 1.1. With only the radiative loss of a perfect absorber with that gap, a film's efficiency would be 2.4%."]}, "run_times": {"this_property": ["HSE06 single point with band energies (8 atoms, 75 k-points, bands at 4 k-points): 29 s on 16 vCPUs (Intel Xeon).", "r²SCAN+rVV10 single point with independent-particle optics (8 atoms, 5×5×5 k-mesh, 90 bands, k·p interpolation between the k-points): 53 s on 4 vCPUs (Intel Xeon).", "r²SCAN+rVV10 single point with independent-particle optics (8 atoms, 5×5×5 k-mesh, 1 k-point for the optics, 20 empty bands): 26 s on 4 vCPUs (Intel Xeon).", "Together these used 13 vCPU-minutes."]}}